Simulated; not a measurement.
{"formula": "Nb3Mn8Ga", "space_group": "P3m1", "property": "magnetic ground state among collinear orders", "method": {"name": "r²SCAN", "program": "dft", "known_error": "On metals of V to Ni other than oxides and halides in our tests, it told rightly whether a magnet has a net moment or is an antiferromagnet in 82 of 96, made strong magnets' net moments 14% too large on average, and gave moments to 13 of 22 that have no magnetic order. Its competing phases and elements may have used any of our builds. Put on one zero, their energies agreed within 0.13 meV per atom in nine of ten, but about one magnetic run in fifty ended in another state."}, "notes": ["The moments are spins alone, and a site's is that within a sphere whose radius is about 0.4 of its atom's shortest bond.", "A label such as Nb1 counts that element's sites, in the structure's order.", "Plain r²SCAN's moments in the antiferromagnetic metals that we tested were about right where the measured ones are large, but 1 to 2 μB too high where those are about 2 μB or less. Plain r²SCAN also gives moments, small or large, to many metals that have no magnetic order."], "caution": "Some of these results are doubtful; see the notes after them.", "structure": {"cell": {"a": 5, "c": 7.933}, "sites": [["Nb", "1a", 0, 0, 0], ["Nb", "1a", 0, 0, 0.3555], ["Nb", "1b", "1/3", "2/3", 0.5032], ["Mn", "1c", "2/3", "1/3", 0.4263], ["Mn", "1c", "2/3", "1/3", 0.9275], ["Mn", "3d", 0.4951, 0.5049, 0.1778], ["Mn", "3d", 0.8386, 0.1614, 0.6798], ["Ga", "1b", "1/3", "2/3", 0.866]], "relaxed_in": "r²SCAN", "starting_structure": "a calculated one, made by putting other elements into a structure from the Materials Project or the Crystallography Open Database and relaxing it with the learned potential PET-OMat"}, "values": {"magnetic_order": "antiferromagnetic", "kind_of_order_is_decided_in_this_method": true, "net_moment_μB_per_formula_unit": 0.0, "site_moments_μB": {"Nb1": [0.17, -0.17], "Nb2": [0.09, -0.09], "Nb3": [0.26, -0.26], "Mn1": [2.81, -2.81], "Mn2": [2.86, -2.86], "Mn3": [2.87, -2.87, 2.82, -2.82], "Mn4": [2.91, -2.91, 2.87, -2.87]}, "list_of_orders": [{"order": "the ground state's order (spins opposed in 2/3 of the Mn4–Mn4 pairs at 2.42 Å, all of the Mn2–Mn4 pairs at 2.47 Å, all of the Mn1–Mn3 pairs at 2.47 Å and all of the Mn2–Mn3 pairs at 2.48 Å)", "energy_meV_per_magnetic_atom": -97}, {"order": "spins opposed in none of the Mn4–Mn4 pairs at 2.42 Å, all of the Mn2–Mn4 pairs at 2.47 Å, all of the Mn1–Mn3 pairs at 2.47 Å and all of the Mn2–Mn3 pairs at 2.48 Å", "energy_meV_per_magnetic_atom": 0}, {"order": "spins opposed in none of the Mn4–Mn4 pairs at 2.42 Å, all of the Mn2–Mn4 pairs at 2.47 Å, all of the Mn1–Mn3 pairs at 2.47 Å and none of the Mn2–Mn3 pairs at 2.48 Å", "energy_meV_per_magnetic_atom": 12.1}]}, "ground_state": {"method": "r²SCAN", "program": "dft", "energy_above_hull_meV_per_atom": 66}, "notes_on_the_results": {"notes": ["By their coarse meshes of k-points, the list's energies can be several meV off.", "Spins are opposed in 2/3 of the Mn4–Mn4 pairs at 2.42 Å and in 2/3 of the Mn3–Mn3 pairs at 2.43 Å.", "This is the lowest state found from 69 collinear starts. The list's distances and energies, per Mn, are from rougher runs with fewer k-points, on one structure close to the final one. With the two compared states relaxed and with the full k-points, this state lies 120 meV per Mn below the state that parallel spins led to. Some spins of a parallel start turned over by themselves, so there is no relaxed parallel state to compare with. The list leaves out further states, from +52 up.", "By our own fit to the orders' energies, the couplings compete. So a non-collinear order, which this search leaves out, may be lower.", "In its magnetic order, a distortion strains the crystal by up to 1.4% and shifts atoms by up to 0.10 Å, which is averaged out in the structure that is given."]}}